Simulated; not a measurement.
{"formula": "Sr2Pd6PTe", "space_group": "Pmmn", "property": "Bader charges", "method": {"name": "r²SCAN, with Bader's analysis of the density", "program": "our DFT code", "known_error": "In our tests on over 100 crystals, our DFT code's and VASP's mean charges of an element differed by 0.01 e in the median, and by about 0.3 e at most, in perchlorates, where our DFT code's match a calculation with all the electrons."}, "notes": ["Sites are numbered by element in the order of the structure's list, and are given only where an element's atoms differ by 0.05 e or more.", "A Bader charge is not an oxidation state: in a salt it's usually smaller, and in an alloy it also counts how the atoms share the space.", "Our own script averages the atoms' charges, and gives any maximum of the density on a bond between two like atoms of a non-metal or metalloid to those atoms.", "Electrons between the atoms, as in an electride, count as an atom's unless the density has a maximum there.", "The values leave out spin–orbit coupling."], "structure": {"origin_choice": 2, "cell": {"a": 5.713, "b": 8.993, "c": 8.171}, "sites": [["Sr", "4e", 0.25, 0.0113, 0.2292], ["Pd", "4e", 0.25, 0.0048, 0.6174], ["Pd", "4f", 0.0098, 0.25, 0.9526], ["Pd", "4f", 0.5062, 0.25, 0.5056], ["P", "2a", 0.25, 0.25, 0.726], ["Te", "2b", 0.25, 0.75, 0.7843]], "relaxed_in": "r²SCAN", "starting_structure": "a calculated one from the Alexandria database"}, "values": {"mean_charges_e": {"Sr": 1.44, "Pd": -0.42, "P": -0.11, "Te": -0.27}, "charges_of_unlike_sites_e": {"Pd1": -0.38, "Pd2": -0.54, "Pd3": -0.33}, "mean_basin_volumes_Å3": {"Sr": 18.9, "Pd": 21.7, "P": 14.9, "Te": 26.8}}, "ground_state": {"method": "r²SCAN", "program": "our DFT code", "energy_above_hull_meV_per_atom": 96, "magnetic_order": "none"}, "run_times": {"this_property": ["Our DFT code, r²SCAN single point with Bader charges (20 atoms, 210 k-points): 49 s on 16 vCPUs (Intel Xeon)."]}}